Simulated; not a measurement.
{"formula": "CaMg15In4", "space_group": "P4/mmm", "property": "Bader charges", "method": {"name": "r²SCAN, with Bader's analysis of the density", "program": "our DFT code", "known_error": "In our tests on over 100 crystals, our DFT code's and VASP's mean charges of an element differed by 0.01 e in the median, and by about 0.3 e at most, in perchlorates, where our DFT code's match a calculation with all the electrons."}, "notes": ["Sites are numbered by element in the order of the structure's list, and are given only where an element's atoms differ by 0.05 e or more.", "A Bader charge is not an oxidation state: in a salt it's usually smaller, and in an alloy it also counts how the atoms share the space.", "Our own script averages the atoms' charges, and gives any maximum of the density on a bond between two like atoms of a non-metal or metalloid to those atoms.", "Electrons between the atoms, as in an electride, count as an atom's unless the density has a maximum there."], "structure": {"cell": {"a": 4.553, "c": 22.287}, "sites": [["Ca", "1a", 0, 0, 0], ["Mg", "1c", 0.5, 0.5, 0], ["Mg", "2e", 0, 0.5, 0.5], ["Mg", "2h", 0.5, 0.5, 0.2093], ["Mg", "2h", 0.5, 0.5, 0.4024], ["Mg", "4i", 0, 0.5, 0.1112], ["Mg", "4i", 0, 0.5, 0.3049], ["In", "2g", 0, 0, 0.2055], ["In", "2g", 0, 0, 0.4022]], "relaxed_in": "r²SCAN", "starting_structure": "a calculated one from the Alexandria database"}, "values": {"mean_charges_e": {"Ca": 1.16, "Mg": 0.81, "In": -3.32}, "charges_of_unlike_sites_e": {"Mg1": -0.12, "Mg2": 1.15, "Mg3": 0.92, "Mg4": 1.06, "Mg5": 0.44, "Mg6": 1.05, "In1": -3.37, "In2": -3.28}, "mean_basin_volumes_Å3": {"Ca": 16.4, "Mg": 14.7, "In": 56.2}}, "ground_state": {"method": "r²SCAN", "program": "our DFT code", "energy_above_hull_meV_per_atom": 47, "magnetic_order": "none"}, "run_times": {"this_property": ["Our DFT code, r²SCAN single point with Bader charges (20 atoms, 484 k-points): 22 s on 16 vCPUs (AMD EPYC)."]}}